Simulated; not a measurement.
{"formula": "LiLa2WO6", "space_group": "P2_1/c", "property": "electric field gradients and quadrupole couplings", "method": {"name": "r²SCAN+U (U = 3 eV on W)", "program": "dft", "known_error": "In our tests on 74 crystals, none a known magnet or with a U, 83 quadrupole couplings lay typically 10% from the measured ones, but small ones can be far off, and in four salts with nearly degenerate d orbitals Fe's Mössbauer splittings were mostly 1.6 to 3 times too large."}, "notes": ["The gradients are for atoms at rest. Vzz is the tensor's principal value of largest size. A coupling is the size of eQVzz/h, for the isotope's tabulated quadrupole moment Q (Stone, IAEA, INDC(NDS)-0833, 2021). A site's number counts its element's sites in the structure's order.", "Spin–orbit coupling is left out, which can move the gradients at and beside W. In our tests it moved some heavy elements' by next to nothing, and Bi's in Bi₂Se₃ by over half.", "We haven't compared a gradient at W with measurement, so the known error doesn't cover it.", "The gradients are those of the magnetic state, whose order, uneven filling of the orbitals or slight distortion can give a site a gradient or an asymmetry that the structure's symmetry forbids. Where it makes a site's atoms differ, the largest is given. An NQR line leaves out the hyperfine field of that order, which would split it.", "The remaining notes are on the crystal's structure and ground state.", "The gap in r²SCAN+U may be too narrow, but a U on Mo or W can also open a gap in a crystal that is really a metal.", "The magnetic orders were compared without spin–orbit coupling, which is strong on W, and can change which is lowest.", "r²SCAN+U can choose the wrong magnetic order, or give one to a crystal that really has none.", "A U can give moments to a compound with one d electron that really has none, as it does the metal SrVO₃, and VO₂, whose ions really pair."], "caution": "Some of these results are doubtful; see the notes after them.", "structure": {"cell": {"a": 5.643, "b": 5.664, "c": 9.716, "beta": 125.35}, "sites": [["Li", "2a", 0, 0, 0], ["La", "4e", 0.2403, 0.0546, 0.7485], ["W", "2d", 0.5, 0, 0.5], ["O", "4e", 0.1705, 0.1884, 0.4583], ["O", "4e", 0.255, 0.718, 0.4472], ["O", "4e", 0.3488, 0.0158, 0.2586]], "relaxed_in": "r²SCAN+U (U = 3 eV on W)", "starting_structure": "a calculated one from the Alexandria database"}, "values": {"sites": {"Li": {"Vzz_1e21_V_per_m2": -0.052, "asymmetry": 0.96, "isotope": "7Li", "quadrupole_coupling_size_MHz": 0.051, "highest_NQR_line_MHz": 0.029}, "La": {"Vzz_1e21_V_per_m2": -11.3, "asymmetry": 0.43, "Vzz_axis": "at 53° to its shortest bond (to O)", "isotope": "139La", "quadrupole_coupling_size_MHz": 56.2, "highest_NQR_line_MHz": 11.8}, "W": {"Vzz_1e21_V_per_m2": -26.9, "asymmetry": 0.1}, "O1": {"Vzz_1e21_V_per_m2": -1.06, "asymmetry": 0.83, "isotope": "17O", "quadrupole_coupling_size_MHz": 0.656, "highest_NQR_line_MHz": 0.178}, "O2": {"Vzz_1e21_V_per_m2": -1.45, "asymmetry": 0.81, "isotope": "17O", "quadrupole_coupling_size_MHz": 0.895, "highest_NQR_line_MHz": 0.244}, "O3": {"Vzz_1e21_V_per_m2": -1.39, "asymmetry": 0.92, "isotope": "17O", "quadrupole_coupling_size_MHz": 0.862, "highest_NQR_line_MHz": 0.231}}}, "ground_state": {"method": "r²SCAN+U", "program": "dft", "energy_above_hull_meV_per_atom": 26, "magnetic_order": "antiferromagnetic"}, "notes_on_the_results": {"notes": ["Where the asymmetry is near 1, Vzz's sign and axis say little.", "The remaining notes are on the crystal's structure and ground state.", "The lowest calculated mixture of competing phases rests on the fitted energy of W, with which that metal's compounds are usually off by 0.1 eV for each of its atoms, and seldom by over 0.3. Alloys and other metal-rich compounds of W are left out in r²SCAN+U, and one of them might lower the mixture.", "The electrons with a U may settle in several states, and this is the lowest that a search found in this cell."]}, "run_times": {"this_property": ["r²SCAN+U single point with electric field gradients (20 atoms, 150 k-points, spin-polarised): 51 s on 16 vCPUs (Intel Xeon)."]}}